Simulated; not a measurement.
{"formula": "Bi2AsS2", "space_group": "C2/m", "property": "surface energy and band edges", "of": {"face": "(1 0 0)", "termination": "Bi, with S at 0.58 Å and As at 1.11 Å beneath it as cut"}, "method": {"name": "r²SCAN+rVV10 on a slab, with HSE06 for the band edges that are marked so", "program": "dft", "known_error": "In our tests on ten faces, ionisation energies were on average 0.4 eV off in HSE06 and 0.8 in r²SCAN, and up to 1.1 and 1.7 too low (MgO), and seven faces' affinities 0.3 and 0.4 eV off on average, and up to 0.9 and 1.2; the surface energy is untested."}, "notes": ["Layers, chains or molecules can stay where the learned potential left them, with forces under the limit, so the outer atoms' moves are unsure.", "The cut breaks 3.9 Bi–S (2.55 Å) bonds per nm², besides 3.9 Bi–As (3.30 Å) contacts, for the two new faces together.", "The slab is bare and stoichiometric. A learned potential (PET-OMat) chose its cut and starting positions, from which r²SCAN+rVV10 relaxed it, with its middle held. A reconstruction may have been missed.", "The remaining notes are on the crystal's structure and ground state.", "Without spin–orbit coupling, the gap in r²SCAN+rVV10 of a compound of Pb, Bi or Po can be far wider than the real one, as it is in PbTe and Bi₂Te₃.", "With spin–orbit coupling a gap in r²SCAN+rVV10 is usually too narrow, so it needn't be nearer the real one than the gap without."], "caution": "Some of these results are doubtful; see the notes after them.", "structure": {"cell": {"a": 10.841, "b": 4.057, "c": 12.699, "beta": 112.94}, "sites": [["Bi", "4i", 0.087, 0, 0.3975], ["Bi", "4i", 0.2736, 0, 0.8331], ["As", "4i", 0.1152, 0, 0.0088], ["S", "4i", 0.3317, 0, 0.4211], ["S", "4i", 0.4737, 0, 0.7634]], "relaxed_in": "r²SCAN+rVV10", "starting_structure": "a calculated one, made by putting other elements into a structure from the Materials Project or the Crystallography Open Database and relaxing it with the learned potential PET-OMat", "slab": {"atoms": 50, "thickness_A": 25.0, "surface_cell": {"a": 4.06, "b": 12.7, "gamma": 90.0}}}, "values": {"surface_energy_J_per_m2": 0.64, "ionisation_energy_eV": 4.92, "electron_affinity_eV": 4.47, "ionisation_energy_hse06_eV": 5.02, "electron_affinity_hse06_eV": 4.34, "gap_at_face_eV": 0.45, "tensile_surface_stress_averaged_over_directions_N_per_m": 0.3, "outer_atoms_move_out_from_slab_middle_A": {"Bi": -0.23}}, "ground_state": {"method": "r²SCAN+rVV10", "program": "dft", "energy_above_hull_meV_per_atom": 15, "magnetic_order": "none"}, "notes_on_the_results": {"notes": ["The values leave out spin–orbit coupling, which takes the crystal's gap from 0.45 to 0.00 eV, and can move both band edges. If it inverts the bands, the real face may have states that cross the gap.", "Another cut of this face gives 0.63 J/m²."]}, "run_times": {"this_property": ["The learned potential PET-OMat, first guess at the structure, which DFT may not use (10 atoms): 10 s on 4 vCPUs (Intel Xeon).", "The learned potential PET-OMat, screening and relaxations of candidate slabs, 3 runs (at most 128 atoms): from 44 s (1 face) to 3.1 min (16 faces) on 16 vCPUs, summing to 5.5 min.", "r²SCAN+rVV10 relaxation in a fixed cell, 2 runs (12 k-points, cell with vacuum, 5 steps): 68 s (30 atoms) and 71 s (40 atoms) on 4 vCPUs (Intel Xeon 6975P-C).", "r²SCAN+rVV10 relaxation in a fixed cell, 7 runs (cell with vacuum): from 52 s (30 atoms, 12 k-points, 7 steps) to 87 s (50 atoms, 12 k-points, 7 steps) on 16 vCPUs (AMD EPYC), summing to 8.4 min.", "r²SCAN+rVV10 single point, 6 runs: from 14 s (10 atoms, 147 k-points) to 2.4 min (40 atoms, 21 k-points, cell with vacuum) on 4 vCPUs, summing to 5.1 min.", "r²SCAN+rVV10 single point, 10 runs: from 17 s (30 atoms, 8 k-points, cell with vacuum) to 1.9 min (50 atoms, 70 k-points, cell with vacuum) on 16 vCPUs (AMD EPYC), summing to 6.2 min.", "r²SCAN+rVV10 single point with band energies, 3 runs (cell with vacuum): from 73 s (50 atoms, 21 k-points, bands at 21 k-points) to 1.7 min (50 atoms, 14 k-points, bands at 24 k-points) on 16 vCPUs (AMD EPYC), summing to 4.2 min.", "r²SCAN+rVV10 single point with band energies (10 atoms, 100 k-points, bands at 1 k-point): 9 s on 4 vCPUs (AMD EPYC 9R45).", "HSE06 single point with band energies (10 atoms, 100 k-points, bands at 5 k-points): 45 s on 16 vCPUs (AMD EPYC).", "HSE06 single point, 4 runs (30 atoms, cell with vacuum): from 8.9 min (4 k-points) to 37 min (10 k-points) on 16 vCPUs (AMD EPYC), summing to 1.7 h.", "Together these used 35 vCPU-hours.", "These runs were for 4 cuts of its faces together."]}}